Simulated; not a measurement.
{"formula": "AgInHfTe3", "space_group": "P2_1/m", "property": "Bader charges", "method": {"name": "r²SCAN+rVV10, with Bader's analysis of the density", "program": "our DFT code", "known_error": "In our tests on over 100 crystals, our DFT code's and VASP's mean charges of an element differed by 0.01 e in the median, and by about 0.3 e at most, in perchlorates, where our DFT code's match a calculation with all the electrons."}, "notes": ["Sites are numbered by element in the order of the structure's list, and are given only where an element's atoms differ by 0.05 e or more.", "A Bader charge is not an oxidation state: in a salt it's usually smaller, and in an alloy it also counts how the atoms share the space.", "Our own script averages the atoms' charges, and gives any maximum of the density on a bond between two like atoms of a non-metal or metalloid to those atoms.", "The values leave out spin–orbit coupling.", "The remaining notes are on the crystal's structure and ground state.", "r²SCAN+rVV10 puts Cu's and Ag's filled d levels too high, so such a compound's gap is typically 0.6 to 1.1 eV too narrow, and can close."], "structure": {"cell": {"a": 8.482, "b": 4.13, "c": 10.503, "beta": 108.89}, "sites": [["Ag", "2e", 0.0727, 0.25, 0.0995], ["In", "2e", 0.2618, 0.25, 0.7923], ["Hf", "2e", 0.6993, 0.25, 0.6695], ["Te", "2e", 0.0777, 0.25, 0.3633], ["Te", "2e", 0.5585, 0.25, 0.3721], ["Te", "2e", 0.7197, 0.25, 0.9444]], "relaxed_in": "r²SCAN+rVV10", "starting_structure": "a calculated one from the Alexandria database"}, "values": {"mean_charges_e": {"Ag": 0.02, "In": 0.58, "Hf": 1.81, "Te": -0.81}, "charges_of_unlike_sites_e": {"Te1": -0.8, "Te2": -0.96, "Te3": -0.65}, "mean_basin_volumes_Å3": {"Ag": 20.2, "In": 28.5, "Hf": 15.1, "Te": 36.8}}, "ground_state": {"method": "r²SCAN+rVV10", "program": "our DFT code", "energy_above_hull_meV_per_atom": 79, "magnetic_order": "none"}, "run_times": {"this_property": ["Our DFT code, r²SCAN+rVV10 single point with Bader charges (12 atoms, 120 k-points): 20 s on 16 vCPUs (AMD EPYC)."]}}